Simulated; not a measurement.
{"formula": "SrGaAlS4", "space_group": "P4/nbm", "property": "Seebeck coefficient against doping and temperature", "of": {"carriers": "holes"}, "method": {"name": "Boltzmann equation at a constant relaxation time, on HSE06's bands with spin–orbit coupling, as our own script fitted them to its levels and r²SCAN's", "program": "The DFT code and BoltzTraP2 26.3.1", "known_error": "In our only tests with gaps over 1 eV in r²SCAN, on three oxides and TiCoSb, whose gaps reach 2.2 eV, it fell short of all 14 measured coefficients, typically by a third."}, "notes": ["BoltzTraP2 interpolated the bands from 170 k-points that symmetry leaves distinct, and misses further points near the edges by about 2 meV.", "Each mass is that of one parabolic band with as many holes and the same conductivity or Seebeck coefficient.", "The values without an axis are for grains of all orientations side by side.", "While one sign of carrier conducts, the coefficient depends on how the relaxation time changes with energy, and not on its length. The second set of values has scattering in proportion to the density of states, which in doped crystals missed measurements by more, nearly always falling short, and sometimes had the wrong sign.", "The highest power factor is sought among the dopings of 10¹⁷ to 10²¹ per cm³ that give the coefficient the carriers' own sign, and leave the Fermi level within 0.5 eV of the gap.", "Doping only moves the Fermi level in the static crystal's bands, which is crude at 10²¹ per cm³. Phonon drag and polarons are left out, and whether the crystal can be so doped or so heated isn't calculated.", "The remaining notes are on the crystal's structure and ground state.", "The gap in r²SCAN is typically 20 to 30% too narrow, by our tests."], "structure": {"origin_choice": 2, "cell": {"a": 7.487, "c": 5.948}, "sites": [["Sr", "2a", 0.25, 0.25, 0], ["Ga", "2d", 0.75, 0.25, 0.5], ["Al", "2c", 0.75, 0.25, 0], ["S", "8m", 0.0873, 0.9127, 0.2445]], "relaxed_in": "r²SCAN", "starting_structure": "a calculated one, made by putting other elements into a structure from the Materials Project or the Crystallography Open Database and relaxing it with the learned potential PET-OMat"}, "values": {"net_doping_per_cm3": [1e+18, 1e+19, 1e+20, 1e+21], "seebeck_coefficient_microvolt_per_K": {"300 K": [648, 450, 254, 73], "600 K": [713, 515, 317, 126], "900 K": [753, 555, 357, 163]}, "seebeck_coefficient_with_scattering_by_density_of_states_microvolt_per_K": {"300 K": [620, 422, 231, 57], "600 K": [687, 489, 291, 95], "900 K": [719, 521, 322, 124]}, "seebeck_coefficient_by_axis_microvolt_per_K": {"a": {"300 K": [646, 448, 251, 70], "600 K": [708, 510, 312, 119], "900 K": [746, 547, 349, 154]}, "c": {"300 K": [656, 458, 261, 80], "600 K": [727, 528, 331, 142], "900 K": [772, 573, 375, 184]}}, "conductivity_over_relaxation_time_1e18_per_ohm_m_s": {"300 K": [0.028, 0.28, 2.7, 25], "600 K": [0.025, 0.25, 2.4, 22], "900 K": [0.021, 0.21, 2.1, 19]}, "conductivity_over_relaxation_time_by_axis_1e18_per_ohm_m_s": {"a": {"300 K": [0.031, 0.31, 3.1, 27], "600 K": [0.027, 0.27, 2.7, 23], "900 K": [0.023, 0.23, 2.2, 20]}, "c": {"300 K": [0.02, 0.2, 2.0, 20], "600 K": [0.02, 0.2, 2.0, 19], "900 K": [0.018, 0.18, 1.8, 17]}}, "fermi_level_below_the_valence_band_top_eV": {"300 K": [-0.14, -0.08, -0.01, 0.1], "600 K": [-0.32, -0.2, -0.08, 0.08], "900 K": [-0.52, -0.34, -0.16, 0.05]}, "conductivity_mass_in_electron_masses": {"300 K": [1.0, 1.0, 1.0, 1.1], "600 K": [1.1, 1.1, 1.2, 1.3], "900 K": [1.3, 1.3, 1.4, 1.5]}, "seebeck_mass_in_electron_masses": {"300 K": [3.3, 3.3, 3.2, 2.5], "600 K": [2.7, 2.7, 2.7, 2.4], "900 K": [2.5, 2.5, 2.5, 2.3]}, "highest_power_factor_over_relaxation_time_1e10_W_per_m_K2_s": {"300 K": 21, "600 K": 38, "900 K": 51}, "doping_at_that_power_factor_per_cm3": {"300 K": 3e+20, "600 K": 5e+20, "900 K": 8e+20}, "seebeck_coefficient_at_that_power_factor_microvolt_per_K": {"300 K": 168, "600 K": 174, "900 K": 179}, "gap_of_these_bands_eV": 3.74}, "ground_state": {"method": "r²SCAN", "program": "dft", "energy_above_hull_meV_per_atom": 21, "magnetic_order": "none"}, "notes_on_the_results": {"notes": ["The bands are r²SCAN's, corrected by a fit to HSE06's own levels at 36 k-points. Near the edges the fit misses a point that is left out of it by about 4 meV, on average.", "The bands have a gap of 3.74 eV, against a gap of 3.11 eV in r²SCAN with spin–orbit coupling.", "Within 0.3 eV of their top, the valence bands have maxima at a point near k = (0.25, 0.25, 0) (4 valleys), at Γ (one valley, 0.01 eV lower), at M (one valley, 0.03 eV lower), at Γ (one valley, 0.06 eV lower) and further off at other points. Here k is in the reciprocal axes of the conventional cell. Valleys with a barrier of under 15 meV between them count as one."]}, "run_times": {"this_property": ["r²SCAN+SOC single point with band energies, 5 runs (14 atoms, 36 k-points): from 9 s (bands at 9 k-points) to 40 s (bands at 98 k-points) on 16 vCPUs (AMD EPYC), summing to 1.8 min.", "Gaussian-process model of a hybrid's correction to the bands, 3 runs: 2 s each on 4 vCPUs (Intel Xeon), summing to 6 s.", "HSE06+SOC single point with band energies, 2 runs (14 atoms, 3×3×3 k-mesh, light settings): 98 s (bands at 12 k-points) and 2.6 min (bands at 18 k-points) on 16 vCPUs (AMD EPYC).", "BoltzTraP2, band interpolation and Boltzmann transport (14 atoms, 13 bands, 170 irreducible k-points): 4 s on 4 vCPUs (AMD EPYC).", "BoltzTraP2, band interpolation and search for valleys (14 atoms, 13 bands, 170 irreducible k-points): 3 s on 4 vCPUs (AMD EPYC).", "Together these used 97 vCPU-minutes."]}}